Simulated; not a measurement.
{"material": "amorphous Si₇₃Zr₂₀Ca₇ oxynitride with 42% N", "family": "silicate glasses and oxynitrides", "design": {"base": "Si", "second": "Ca", "second_percent": 7, "third": "Zr", "third_percent": 20, "fourth": null, "fourth_percent": 0, "nitrogen": 42}, "nominal_atomic_percent": {"Ca": 2.7, "N": 25.82, "O": 35.65, "Si": 28.13, "Zr": 7.71}, "method": "One cell of this glass, which learned potentials quenched from the melt and DFT then relaxed. One cell's values scatter about the glass's. Springs kept the hot anions from pairing. So fast a quench leaves more disorder than a real glass has, and the composition may really crystallise or unmix. VASP then calculated the cells in r²SCAN+rVV10 at one k-point, without spin. A learned potential proposes how the ions follow a strain or a field, and directions in which it slides are pinned. That can leave one cell's modulus a fifth too high. The moduli are Voigt's averages, an upper bound. Neighbours are counted within 1.32 times the cation's usual distance to its three nearest anions, and their means are over the cations. The mean bond length averages each kind of bond's median. The formation energy is from the elements' crystals and molecules, with no correction. The electrons' responses are plain r²SCAN's. The spectrum is of independent electrons on a finer mesh, with the empty bands raised by HSE06's shift. Tauc's line is fitted where α is 30,000 to 200,000 per cm, and no gap is given where it ends well below the cells' lowest transitions. The index is at 633 nm, from ε∞ in a finite field, with that spectrum's dispersion.", "check_against_measurements": {"summary": "Against measurements on dense films and bulk glasses of oxides and oxynitrides, this method's mean error, and its root-mean-square error in a change, were: density 1% low and 5% (45 cases); Young's modulus 18% low and 21% (29 cases); index 1% high and 3% (34 cases); dielectric constant κ 3% low and 37% (76 cases); Tauc gap 13% low and 23% (31 cases, and 1 with no value). Over amorphous materials of all sorts, they were 1% high and 2% for 50 bond lengths, and 1% high and 13% for 53 coordination numbers. No formation energy or thermal conductivity was compared.", "properties": {"density": {"bar": "met", "least_change_taken_as_resolved": "12%"}, "Young's modulus": {"bar": "missed, with an error in a change of 21% (23% among films), against a bar of 11% and 64% for predicting no change", "least_change_taken_as_resolved": "26%"}, "refractive index": {"bar": "missed, with an error in a change of 4.1% among films, against a bar of 3.5% and 19% for predicting no change", "least_change_taken_as_resolved": "7%"}, "dielectric constant κ": {"bar": "missed, with an error in a change of 37% (45% among films), against a bar of 15% and 90% for predicting no change", "least_change_taken_as_resolved": "45%"}, "Tauc gap": {"bar": "missed, with an error in a change of 23%, against a bar of 9% and 39% for predicting no change", "least_change_taken_as_resolved": "26%"}, "mean bond length": {"bar": "missed, with an error in a change of 2.7% among films, against a bar of 2% and 22% for predicting no change", "least_change_taken_as_resolved": "4%"}, "mean coordination number": {"bar": "missed, with an error in a change of 13% (15% among films), against a bar of 10% and 69% for predicting no change", "least_change_taken_as_resolved": "17%"}}}, "atoms_in_the_cell": {"Ca": 3, "N": 26, "O": 36, "Si": 28, "Zr": 8}, "density_g_per_cm3": 3.317, "youngs_modulus_gpa": 112.925, "mean_coordination": 4.513, "mean_bond_length_angstrom": 1.888, "formation_energy_ev_per_atom": -2.264, "static_dielectric_constant": 9.846, "refractive_index": 1.904, "tauc_gap_ev": 4.01, "bulk_modulus_gpa": 76.944, "shear_modulus_gpa": 44.976, "electronic_dielectric_constant": 3.509, "hse06_gap_between_levels_at_gamma_ev": 3.908, "failures": [], "structure_from_the_learned_potential": {"cubic_cell_side_angstrom": 10.908, "positions_angstrom": {"Ca": [[2.083, 6.286, 1.17], [7.411, 3.114, 9.159], [1.904, 6.83, 5.382]], "N": [[4.572, 8.555, 2.409], [6.587, 7.359, 0.601], [1.516, 9.249, 4.341], [6.596, 5.26, 9.596], [6.966, 8.938, 3.203], [3.673, 2.601, 0.532], [7.63, 10.723, 8.504], [7.583, 9.208, 5.947], [5.376, 0.335, 7.063], [6.245, 3.084, 1.352], [0.588, 1.301, 6.567], [0.564, 9.384, 9.938], [2.839, 9.031, 9.087], [9.883, 10.738, 0.68], [2.545, 3.968, 5.318], [4.856, 8.635, 7.186], [5.125, 5.004, 6.018], [7.681, 1.373, 2.741], [5.392, 1.707, 9.129], [9.57, 9.436, 3.703], [9.107, 3.277, 1.741], [1.032, 8.264, 7.141], [3.03, 10.476, 0.598], [4.273, 3.731, 2.93], [0.92, 8.813, 1.819], [3.749, 2.916, 7.429]], "O": [[7.134, 3.566, 4.456], [4.575, 9.848, 4.728], [8.57, 5.806, 1.19], [1.538, 3.519, 2.969], [5.082, 2.297, 5.209], [7.057, 7.024, 7.456], [2.848, 10.69, 6.487], [8.687, 0.94, 6.088], [4.636, 7.172, 9.651], [10.312, 5.79, 5.882], [9.664, 4.893, 3.477], [8.631, 4.978, 7.873], [0.336, 4.652, 7.986], [8.431, 7.046, 4.538], [4.572, 5.278, 0.565], [2.056, 0.845, 9.39], [2.252, 1.198, 4.16], [6.776, 10.018, 0.918], [9.592, 1.979, 8.45], [5.313, 9.784, 9.551], [9.866, 10.163, 7.5], [9.705, 3.306, 6.164], [4.199, 0.728, 2.502], [8.085, 1.605, 10.749], [1.624, 1.197, 1.786], [2.76, 5.587, 7.403], [9.344, 8.263, 0.801], [0.058, 7.111, 3.814], [10.626, 1.708, 3.689], [6.568, 2.939, 7.032], [2.322, 4.226, 9.62], [5.73, 7.531, 5.019], [8.619, 7.01, 9.602], [1.386, 6.698, 9.416], [0.219, 5.27, 1.137], [2.615, 5.903, 3.35]], "Si": [[5.406, 8.668, 3.91], [1.211, 1.953, 3.154], [4.441, 8.584, 8.881], [5.239, 2.012, 7.404], [7.76, 2.386, 1.239], [8.211, 8.668, 4.386], [8.299, 7.108, 0.296], [9.974, 4.689, 7.019], [6.317, 8.032, 6.473], [6.125, 8.689, 1.57], [5.966, 0.119, 8.74], [2.182, 10.257, 10.072], [10.713, 9.252, 0.585], [7.662, 6.093, 8.63], [9.93, 1.778, 6.853], [3.66, 4.461, 6.531], [1.344, 8.239, 8.773], [2.822, 4.332, 3.655], [3.204, 1.149, 1.233], [9.749, 4.829, 1.712], [4.716, 3.779, 1.278], [6.011, 3.685, 5.626], [1.693, 5.292, 8.627], [0.21, 8.721, 3.389], [5.619, 6.21, 10.559], [9.782, 6.211, 4.413], [4.366, 10.101, 6.369], [8.334, 10.423, 6.951]], "Zr": [[8.392, 10.463, 2.063], [3.263, 2.431, 9.466], [9.373, 0.287, 9.595], [2.823, 9.809, 2.677], [8.951, 2.777, 3.767], [2.376, 1.928, 5.997], [5.592, 2.098, 3.243], [0.843, 10.0, 6.204]]}}, "structure_relaxed_by_dft": {"cubic_cell_side_angstrom": 10.885, "positions_angstrom": {"Ca": [[2.081, 6.284, 1.153], [7.41, 3.111, 9.154], [1.927, 6.816, 5.358]], "N": [[4.561, 8.544, 2.398], [6.579, 7.355, 0.59], [1.538, 9.213, 4.341], [6.592, 5.255, 9.582], [6.956, 8.926, 3.202], [3.665, 2.599, 0.535], [7.612, 10.68, 8.503], [7.562, 9.178, 5.939], [5.362, 0.335, 7.057], [6.238, 3.093, 1.353], [0.585, 1.297, 6.543], [0.541, 9.367, 9.91], [2.813, 9.004, 9.058], [9.868, 10.716, 0.696], [2.536, 3.973, 5.311], [4.834, 8.606, 7.171], [5.115, 5.019, 6.007], [7.66, 1.386, 2.735], [5.392, 1.714, 9.117], [9.567, 9.424, 3.72], [9.109, 3.254, 1.718], [1.005, 8.235, 7.114], [3.026, 10.444, 0.591], [4.262, 3.722, 2.928], [0.932, 8.803, 1.82], [3.741, 2.929, 7.422]], "O": [[7.123, 3.562, 4.452], [4.556, 9.823, 4.715], [8.552, 5.786, 1.177], [1.522, 3.507, 2.965], [5.063, 2.301, 5.219], [7.049, 6.991, 7.425], [2.835, 10.663, 6.474], [8.658, 0.928, 6.081], [4.614, 7.155, 9.64], [10.29, 5.774, 5.862], [9.657, 4.876, 3.451], [8.625, 4.961, 7.863], [0.349, 4.625, 7.961], [8.412, 7.022, 4.509], [4.559, 5.28, 0.575], [2.049, 0.839, 9.358], [2.24, 1.181, 4.145], [6.755, 10.027, 0.928], [9.562, 1.987, 8.43], [5.29, 9.758, 9.538], [9.845, 10.144, 7.499], [9.679, 3.295, 6.134], [4.196, 0.724, 2.498], [8.071, 1.59, 10.722], [1.621, 1.189, 1.769], [2.755, 5.599, 7.395], [9.326, 8.245, 0.823], [0.069, 7.092, 3.797], [10.59, 1.67, 3.67], [6.562, 2.951, 7.027], [2.323, 4.225, 9.614], [5.7, 7.503, 5.001], [8.615, 7.009, 9.574], [1.357, 6.683, 9.408], [0.228, 5.26, 1.11], [2.609, 5.895, 3.333]], "Si": [[5.394, 8.644, 3.893], [1.195, 1.94, 3.133], [4.415, 8.562, 8.864], [5.227, 2.015, 7.39], [7.746, 2.379, 1.238], [8.201, 8.65, 4.381], [8.284, 7.099, 0.295], [9.96, 4.673, 6.998], [6.293, 7.999, 6.455], [6.106, 8.683, 1.56], [5.953, 0.122, 8.741], [2.166, 10.231, 10.05], [10.695, 9.232, 0.595], [7.656, 6.081, 8.61], [9.904, 1.772, 6.837], [3.654, 4.468, 6.523], [1.313, 8.219, 8.75], [2.811, 4.322, 3.646], [3.204, 1.141, 1.218], [9.736, 4.806, 1.687], [4.708, 3.775, 1.281], [6.008, 3.705, 5.627], [1.691, 5.286, 8.616], [0.222, 8.703, 3.384], [5.609, 6.201, 10.542], [9.768, 6.192, 4.39], [4.354, 10.076, 6.362], [8.304, 10.39, 6.948]], "Zr": [[8.382, 10.451, 2.064], [3.253, 2.424, 9.454], [9.37, 0.277, 9.574], [2.835, 9.815, 2.699], [8.943, 2.78, 3.765], [2.381, 1.925, 5.98], [5.588, 2.102, 3.255], [0.83, 9.973, 6.188]]}}, "run_times": ["melt and quench on the learned potential PET-MAD-S 1.6 (with VASP's single points, to correct its pressure), 6 runs (99 to 102 atoms): 4,587 to 8,021 s each on 4 vCPUs (AMD EPYC, Intel Xeon).", "r²SCAN+rVV10 relaxation in VASP, 6 runs (99 to 102 atoms): 227 to 681 s each on 16 vCPUs (AMD EPYC, Intel Xeon).", "r²SCAN response to a field in VASP, 4 runs (99 to 101 atoms): 1,442 to 1,978 s each on 16 vCPUs (AMD EPYC).", "r²SCAN+rVV10 force constants in VASP, 4 runs (99 to 101 atoms): 474 to 736 s each on 16 vCPUs (AMD EPYC, Intel Xeon).", "r²SCAN+rVV10 elastic constants in VASP, 6 runs (99 to 102 atoms): 564 to 1,206 s each on 16 vCPUs (AMD EPYC).", "HSE06 levels in VASP, 4 runs (99 to 101 atoms): 170 to 228 s each on 16 vCPUs (AMD EPYC).", "r²SCAN optical spectrum in VASP, 4 runs (99 to 101 atoms): 410 to 751 s each on 16 vCPUs (AMD EPYC, Intel Xeon)."]}